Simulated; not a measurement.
{"formula": "RbGaCl3", "space_group": "P2_1/c", "property": "relaxed structure and formation energy", "method": {"name": "r²SCAN+rVV10", "program": "dft"}, "notes": ["A learned potential took the relaxation's first steps, and DFT finished it. No distortion of lower symmetry was looked for, except any that an order of spins or orbitals brings, so the crystal may be unstable against one.", "The hull is built from a list of measured and predicted phases of these elements, in the same method. Most of those were relaxed by a learned potential and then loosely by DFT, which in a few left the potential's cell as it was.", "A label such as Cl1 counts that element's sites, in the structure's order.", "The formation energy is relative to bcc Rb, α-Ga and Cl₂ molecules.", "The gap of a halide in r²SCAN+rVV10 is typically 25 to 35% too narrow, by our tests."], "caution": "Some of these results are doubtful; see the notes after them.", "values": {"formation_energy_eV_per_atom": -1.757, "energy_above_hull_meV_per_atom": 12, "cohesive_energy_eV_per_atom": 3.32, "band_gap_eV": 4.56, "gap_is_direct": false, "least_direct_gap_eV": 4.62, "density_g_per_cm3": 2.82, "volume_Å3_per_atom": 30.85, "magnetic_order": "none", "dimensions_of_bonding": 3, "is_polar": false, "nearest_neighbours_Å": {"Ga–Cl": 2.22, "Rb–Cl": 3.27}, "neighbours": {"Rb": "9 Cl (8 at 3.27 to 3.58 and 1 at 4.05 Å) and 3 Ga (1 at 3.91, 1 at 4.04 and 1 at 4.07 Å)", "Ga": "3 Cl (1 at 2.22, 1 at 2.23 and 1 at 2.26 Å) and 1 Ga at 2.38 Å [GaCl₃, with angles of 104, 107 and 109°]", "Cl1": "1 Ga at 2.26 Å and 3 Rb (1 at 3.27, 1 at 3.29 and 1 at 3.42 Å)", "Cl2": "1 Ga at 2.23 Å and 3 Rb (1 at 3.35, 1 at 3.52 and 1 at 3.58 Å)", "Cl3": "1 Ga at 2.22 Å and 3 Rb (1 at 3.30, 1 at 3.53 and 1 at 4.05 Å)"}, "lowest_mixture_of_other_formulas": [{"formula": "RbGaCl4", "space_group": "Pnma", "share_of_atoms": 0.8, "formation_energy_eV_per_atom": -1.806, "structure_is_from": "the Materials Project"}, {"formula": "RbCl", "space_group": "Pm-3m", "share_of_atoms": 0.133, "formation_energy_eV_per_atom": -2.282, "structure_is_from": "the Materials Project"}, {"formula": "Ga", "share_of_atoms": 0.067}], "energy_above_that_mixture_meV_per_atom": -9}, "structure": {"cell": {"a": 7.102, "b": 8.535, "c": 12.013, "beta": 122.09}, "sites": [["Rb", "4e", 0.1917, 0.1328, 0.2458], ["Ga", "4e", 0.1344, 0.5976, 0.0633], ["Cl", "4e", 0.0361, 0.185, 0.9256], ["Cl", "4e", 0.319, 0.6831, 0.9719], ["Cl", "4e", 0.3763, 0.5226, 0.2689]], "relaxed_in": "r²SCAN+rVV10", "before_relaxation": {"source": "a calculated one from the Open Quantum Materials Database", "space_group": "P2_1/c", "cell": {"a": 7.65, "b": 8.625, "c": 12.336, "beta": 122.69}, "sites": [["Rb", "4e", 0.2213, 0.131, 0.2549], ["Ga", "4e", 0.1299, 0.5968, 0.0634], ["Cl", "4e", 0.0261, 0.1893, 0.917], ["Cl", "4e", 0.2953, 0.6837, 0.9694], ["Cl", "4e", 0.3756, 0.5191, 0.2631]]}}, "notes_on_the_results": {"notes": ["The crystal lies 12 meV per atom above another structure of this formula, one built by analogy with a form of RbBeCl₃, in space group P-1. That structure has a formation energy of −1.769 eV per atom and 28.7 Å³ per atom, and is listed with 10 atoms in its primitive cell. On its own mesh of k-points, that structure's gap is 4.3 eV in r²SCAN+rVV10.", "The RbCl in the mixture lies 5 meV per atom below its usual form, which is in space group Fm-3m (COD 9009736).", "No moments survive from a start with parallel spins.", "The band gap is indirect, from Γ to the zone-boundary point k = (0.5, 0, 0). The least direct gap lies at a point near k = (0.06, 0.29, 0.24). Here k is in the reciprocal axes of the conventional cell."], "on_the_method": {"known_error": "On compounds with a large volume per atom in our tests, it missed measured formation enthalpies by 0.06 eV per atom and volumes by 1.7% on average. Its competing phases and elements may have used any of our builds. Put on one zero, their energies agreed within 0.13 meV per atom in nine of ten, but about one magnetic run in fifty ended in another state."}}, "run_times": {"relaxation_and_ground_state": ["The learned potential PET-MAD, first guess at the structure, which DFT may not use (20 atoms): 10 s on 4 vCPUs (AMD EPYC).", "r²SCAN+rVV10 single point, 2 runs (20 atoms): 8 s (72 k-points) and 14 s (18 k-points, spin-polarised) on 16 vCPUs.", "r²SCAN+rVV10 relaxation (20 atoms, 18 k-points, 8 steps): 22 s on 16 vCPUs (Intel Xeon).", "r²SCAN+rVV10 single point with band energies, 2 runs (20 atoms, 16 k-points): 9 s (bands at 42 k-points) and 15 s (bands at 51 k-points) on 16 vCPUs.", "Together these used 19 vCPU-minutes."]}}